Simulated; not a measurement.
{"formula": "Sn2GeS4", "space_group": "Cm", "property": "spin–orbit splittings at the band edges", "method": {"name": "r²SCAN with spin–orbit coupling", "program": "dft", "known_error": "In our tests on 11 semiconductors with no atom heavier than tellurium, r²SCAN's split-off energies were typically 5% under the measured ones (in Carrier and Wei, arXiv:cond-mat/0403409), while its gaps are usually too narrow, and its spin splittings have had only one test against measurement (Sakano et al., arXiv:1205.3005)."}, "notes": ["The bands, and so the gap, were made self-consistent with spin–orbit coupling, with no atom moved.", "Coordinates of k are in the reciprocal axes of the conventional cell."], "caution": "The crystal's structure or ground state is in some doubt; see the notes after the results.", "structure": {"cell": {"a": 9.268, "b": 7.533, "c": 6.166, "beta": 119.34}, "sites": [["Sn", "4b", 0, 0.2298, 0], ["Ge", "2a", 0.3647, 0, 0.4625], ["S", "2a", 0.3454, 0, 0.083], ["S", "2a", 0.6079, 0, 0.8245], ["S", "4b", 0.2518, 0.2545, 0.4674]], "relaxed_in": "r²SCAN+rVV10", "starting_structure": "a calculated one from the Alexandria database"}, "values": {"r²SCAN_gap_without_the_coupling_eV": 0.59, "r²SCAN_gap_with_the_coupling_eV": 0.54, "valence_top_at": "near k = (0.99, 0, −0.49)", "conduction_bottom_at": "near k = (0.16, 0, 0.44)", "valence_spin_splitting_meV": 1, "valence_spin_splitting_coefficient_α_eV_Å": 0.12, "conduction_spin_splitting_meV": 73, "conduction_spin_splitting_coefficient_α_eV_Å": 0.44}, "ground_state": {"method": "r²SCAN+rVV10", "program": "dft", "energy_above_hull_meV_per_atom": 85, "magnetic_order": "none"}, "notes_on_the_results": {"notes": ["Without the coupling, neither edge is a threefold level that lies clear of the other bands, so no split-off energy is given.", "Spins at the valence edge: the band's two branches lie within 1 meV of each other. Near the zone-boundary point k = (1, 0, −0.5) they part by 2αk, with a linear coefficient α of 0.12 eV Å along [0 1 0], 0.08 along [0 0 1], and next to nothing at right angles to both. The spins circle round the point at right angles to k, in Rashba's pattern. Their component along any one axis makes up at most 71% of their squared length, with each direction of k weighted by its splitting squared. Rashba's pattern makes up 95% of the spins' squared length, with the same weights.", "Spins at the conduction edge: the band's two branches lie 73 meV apart. The edge lies 0.107 Å⁻¹ from the zone-boundary point k = (0, 0, 0.5), where time reversal makes them meet, and 21 meV lower than the band there. Near that point they part by 2αk, with a linear coefficient α of 0.44 eV Å roughly along [2 0 1], 0.07 along [0 1 0], and next to nothing at right angles to both. The spins keep mostly to one axis, along [0 1 0]. Their component along it makes up 98% of their squared length, with each direction of k weighted by its splitting squared. Rashba's pattern makes up 61% of the spins' squared length, with the same weights.", "The remaining notes are on the crystal's structure and ground state.", "Another structure of this formula, one built by analogy with a form of Sn₂SiS₄, in space group P2_1/c, lies 63 meV per atom below the crystal.", "At its size, the gap in r²SCAN+rVV10 is typically 20 to 40% too narrow, by our tests, and can be under half the real one."]}, "run_times": {"this_property": ["r²SCAN single point, 2 runs (7 atoms): 7 s (48 k-points) and 15 s (245 k-points) on 4 vCPUs (AMD EPYC).", "r²SCAN single point with band energies (7 atoms, 120 k-points, bands at 189 k-points): 12 s on 16 vCPUs (AMD EPYC).", "r²SCAN single point with band energies (7 atoms, 120 k-points, bands at 10 k-points): 10 s on 4 vCPUs (AMD EPYC).", "r²SCAN+SOC single point with band energies (7 atoms, 80 k-points, with a search for the band edges over many further k-points): 30 s on 16 vCPUs (AMD EPYC).", "Together these used 13 vCPU-minutes."]}}